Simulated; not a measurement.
{"formula": "ZnRh2O4", "space_group": "Fd-3m", "property": "point defect", "of": {"defect": "Li on Zn's site"}, "method": {"name": "r²SCAN supercell at one k-point, searched from several starting structures in PBEsol, corrected for its size, and set against HSE06's band edges", "program": "VASP 6.6.1, with our DFT code for the band edges and the permittivity, and pydefect 0.10.1 for the correction", "known_error": "Twenty-four acceptors' levels were 0.26 eV from measured ones on average, and mostly too deep; formation energies were 0.5 eV off for Schottky and Frenkel pairs, nearly all in halides, and a like calculation of neutral oxygen vacancies was 0.8 eV off."}, "notes": ["Charges from +1 to −1 were calculated, in a supercell of 84 atoms whose images lie 10.4 Å apart. There, at one mean-value k-point, away from Γ, VASP relaxed eight defect structures with PBEsol, and then, with r²SCAN, the best at each charge that the defect held. A relaxation stops, often at its first step in the second functional, once it is predicted to gain under 4 meV more in the first or 8 meV in the second, and that gain is counted. One that runs out of steps may have up to 50 meV left. The size correction (after Kumagai and Oba) uses a static permittivity of 11.0.", "Only the nearest neighbours are listed, so longer bonds may be left out. In such a compound of Rh, HSE06's gap may be too wide as well as too narrow, and the levels' depths err with it. The edges' error also passes into the formation energies of charged states, and of those with a shallow or localised carrier.", "The remaining notes are on the crystal's structure and ground state.", "The gap of an oxide of Zn, Cd, In or tetravalent Sn in r²SCAN is often half the real one."], "caution": "Some of these results are doubtful; see the notes after them.", "values": {"host_band_gap_eV": 2.9, "stable_charges": [0, -1], "further_charges_may_be_stable": true, "transition_levels": [{"charges": "0/-1", "above_valence_band_eV": null, "below_conduction_band_eV": null}], "formation_energy_with_fermi_level_at_valence_band_top_eV": {"0": null, "-1": 1.16}, "formation_energy_with_fermi_level_in_mid_gap_eV": -0.29, "growth_for_these_energies": {"favours_the_defect": "most", "chemical_potentials_from_elements_at_0_K_eV": {"Li": -2.75, "Zn": -2.11}, "in_equilibrium_with": ["solid LiRh₂O₄ (structure by analogy)"]}}, "structure": {"origin_choice": 2, "cell": {"a": 8.521}, "sites": [["Zn", "8a", 0.125, 0.125, 0.125], ["Rh", "16d", 0.5, 0.5, 0.5], ["O", "32e", 0.2599, 0.2599, 0.2599]], "relaxed_in": "r²SCAN", "starting_structure": "a measured one from the Crystallography Open Database"}, "ground_state": {"method": "r²SCAN", "program": "our DFT code", "energy_above_hull_meV_per_atom": 0, "magnetic_order": "none"}, "notes_on_the_results": {"notes": ["Aligned by the mean electrostatic potential, HSE06's valence-band top lies 1.01 eV below r²SCAN's, and its conduction-band bottom 0.55 eV above r²SCAN's, whose gap is 1.34 eV with the supercell's settings. Unless it is said below, a deep level stays put while those edges move, so its depth changes by that edge's shift.", "The level (0/−1) isn't settled: at a charge of 0, the search for a trapped hole found only one that has at most a quarter of its orbital on any one atom, and whose depth this method can't give. Such a carrier can still be a small polaron that one atom shares with its neighbours. By r²SCAN or r²SCAN+rVV10, with the self-interaction taken out, most that we examined had over two thirds of their orbital on seven atoms. It isn't known whether the defect can turn positive.", "At a charge of −1, it has 4 O at 2.03 Å, where Zn had 4 O at 1.99 Å.", "These further numbers aren't settled. At a charge of 0 the search for a trapped hole found one that is bound by 0.33 eV, but only 18% of it lies on its leading atom. The distortion that traps the hole costs 0.23 eV, so that its light would peak at 2.35 eV.", "These numbers aren't settled, and are only for information. With the Fermi level at the valence-band top, the formation energy came out at 0.94 eV or less at a charge of 0. A bound isn't a run's energy, but that of the next charge with a weakly bound carrier added.", "O₂ is taken as no richer than at 1000 K and 1 bar, and all else is at 0 K. With the Fermi level less than 1.74 eV below the conduction-band bottom its energy is below zero, so it would form until it had pushed the Fermi level back."]}, "run_times": {"this_property": ["Our DFT code, r²SCAN single point (14 atoms, 4×4×4 k-mesh): 4 s on 4 vCPUs (AMD EPYC 9R14).", "Our DFT code, HSE06 single point with band energies (14 atoms, 5×5×5 k-mesh, bands at 3 k-points): 57 s on 16 vCPUs (AMD EPYC).", "Our DFT code, r²SCAN single point with band energies (14 atoms, 5×5×5 k-mesh, bands at 4 k-points): 7 s on 4 vCPUs (AMD EPYC).", "Our DFT code, r²SCAN DFPT Γ-point phonons, permittivity and Born charges with their ground state (14 atoms, 5×5×5 k-mesh, further k-points of its own for the field's response): 37 s on 16 vCPUs (AMD EPYC).", "pydefect, finite-size charge corrections, 10 runs: 3 to 4 s each on 4 vCPUs (AMD EPYC), summing to 31 s.", "Its runs, timed or not, include those on the perfect crystal, and any on an element, but not those behind its hull of competing phases."]}}